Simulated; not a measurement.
{"formula": "Cu2CoSnS4", "space_group": "I-42m", "property": "the paramagnet's gap, local moments and mass enhancement, from its d electrons' repulsion", "method": {"name": "DFT+DMFT, starting from the crystal as relaxed in r²SCAN", "program": "w2dynamics 1.1.5; Quantum ESPRESSO 7.5; TRIQS 4.0.2", "settings": {"double_counting": "following", "kelvin": 600, "anion_u": true}, "run_in": "r²SCAN+DMFT at 600 K", "by_quantity": ["band gap: r²SCAN+DMFT at 600 K, paramagnetic"], "in_general": "Dynamical mean-field theory solves open d shells' density–density repulsion by quantum Monte Carlo, without magnetic order, spin–orbit coupling or correlations between atoms. It starts from DFT, with a fixed U lowering anions' p levels. U is from linear response (±0.5 eV), and J 70% of the atom's. Gaps are mostly within 1 eV of measurement (Fe₂O₃'s is nearly doubled), γ within about threefold. Some Mott insulators stay metallic. Its bands are r²SCAN's, or PBEsol's if that loop fails, lets a d count run away or loses a high spin. In our tests, whose pseudopotentials kept their model core charges, its gaps on r²SCAN's and PBEsol's bands differed by up to about 0.8 eV, either way. On r²SCAN's bands with those pseudopotentials, over a third of the high-spin oxides of Mn, Fe and Co didn't settle, and so got no values. On PBEsol's, the fluoride MnF₂'s gap is 2 to 4 eV too narrow. Quantum ESPRESSO gives the bands and U. TRIQS gives the orbitals and lattice sums, and w2dynamics the Monte Carlo, which TRIQS repeats. Our own scripts run the loop, fit the self-energy, and derive gaps, masses and γ.", "caveats": ["A broad band may give none, though it holds many states. The gap is found from a self-energy that is continued from imaginary frequencies, so gaps that differ by under about 0.4 eV may differ only by noise.", "Hund's coupling, the double counting and the use of a U on anions were chosen here to suit measured gaps, masses and heat capacities, perhaps including this crystal's."]}, "values": {"paramagnet's_state_by_DMFT_(insulator_semimetal_bad_metal_damped_metal_or_Fermi_liquid)": "insulator", "paramagnet's_gap_by_DMFT_in_eV": 1.0, "magnetic_ions'_share_of_the_states_at_the_poorer_edge_of_the_gap_by_DMFT_taken_as_0_if_there_is_no_gap_or_a_wide_band_sets_it_in_%": 4, "mass_enhancement_by_DMFT": null, "electronic_heat_capacity_coefficient_γ_by_DMFT_per_formula_unit_in_mJ/(mol_K²)": null, "paramagnet's_largest_lasting_local_moment_along_one_axis_by_DMFT_in_μB": 2.8, "largest_instantaneous_local_moment_along_one_axis_by_DMFT_in_μB": 2.84}, "structure": {"cell": {"a": 5.382, "c": 10.712}, "sites": [["Cu", "4d", 0, 0.5, 0.25], ["Co", "2a", 0, 0, 0], ["Sn", "2b", 0, 0, 0.5], ["S", "8i", 0.2369, 0.2369, 0.1315]], "relaxed_in": "r²SCAN", "starting_structure": "a measured one from the Crystallography Open Database"}, "notes_on_the_results": {"notes": ["DFT+DMFT of the paramagnet at 600 K, by w2dynamics and TRIQS on Quantum ESPRESSO's r²SCAN bands without spin (with a GGA's pseudopotentials, remade without their model core charges). The p levels are lowered by a fixed U, from linear response in other compounds: 3 eV on S. The d shells have U from linear response in PBEsol and J at 70% of the free atom's: 7.3 and 0.88 eV for Co. Those of Cu have too few states just above or just below the Fermi level to count as open, and were left as bands.", "The paramagnet is an insulator, with a gap of 1.0 eV, where the bands have none. In their nearest 0.5 eV, the main bodies of states are 15% Co d on the filled side and 4% Co d on the empty one.", "Co's d shell holds 7.08 electrons with its share of the bonds (7.80 in the bands), and that number fluctuates by ±0.47. Electrons in each orbital, lowest level first (x lies along a, and z at right angles to a and b): e (dz²) 1.95; e (dx²−y²) 1.98; t₂ (dxz and dyz) 1.05 × 2; t₂ (dxy) 1.05.", "Co's moment is 2.84 μB at any instant, as a root mean square along one axis, and 2.78 μB of that lasts rather than being screened. Its d states peak at about −5.6, −2.1 and +2.6 eV from the middle of the gap. Peaks that lie over 1 eV away are rough, and may merge. A broad band may give none, though it holds many states. The gap is found from a self-energy that is continued from imaginary frequencies, so gaps that differ by under about 0.4 eV may differ only by noise."]}, "run_times": {"this_calculation": ["Quantum ESPRESSO, DFPT@PBEsol linear-response Hubbard U with its ground state (8 atoms, 1 perturbed atom, coarse k- and q-meshes): 9.9 min on 16 vCPUs (Intel Xeon)."]}}